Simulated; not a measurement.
{"formula": "Pu3SnH", "space_group": "Pm-3m", "property": "optical response and colour of a metal", "method": {"name": "r²SCAN", "program": "dft", "known_error": "In our tests on 21 metals, its reflectance near 633 nm missed the measured one by 4 percentage points in the median, but by 19 to 28 in copper, TiN and AuAl₂, and in an earlier test by 38 in VN."}, "notes": ["The spectrum is that of independent particles, without local fields or spin–orbit coupling. The free electrons' damping isn't calculated, but taken as 0.1 eV. The transitions between bands are smeared by 0.1 eV, and their lifetimes, which would smooth peaks and dips, are left out.", "A reflectance is a flat surface's at normal incidence, and the colour is that of its mirror reflection in daylight. They and ε are means over polarisations. The film is free-standing and has that mean ε, and the sunlight is AM1.5G. The sphere is far smaller than the wavelength, and a value for a range is a mean over photon energy.", "These are the figures of the magnetic order that is given, and can change much with that order. The plasma energy and colour can be far off if the moments are false. Correlation, which makes the electrons of a narrow f band heavier, is left out, so the real plasma energies are probably lower. r²SCAN misplaces the f levels of Pu, so the transitions from or to them are unreliable.", "The lowest plasmon is taken as the first energy at which ε₁ rises through zero with an ε₂ under 2, or under 5 if that zero is sharp. The strongest peak of energy loss can lie far higher. Over 8 eV ε₁ often grazes zero, so the plasmon can be many eV wide, and another zero could have counted. Its energy hasn't been tested against measurement.", "The remaining notes are on the crystal's structure and ground state.", "A partly filled 5f shell has several states in r²SCAN, and a calculation can end in one that is up to 0.1 eV per atom above the lowest, with another gap and another ranking of the magnetic orders. In our tests, r²SCAN's volumes for metals with moments on plutonium ran from 6% too small to 10% too large.", "The ground state's moments on plutonium are the spins alone, without the orbital moments that spin–orbit coupling brings. The real moments on plutonium, and their order, may be quite different, and in many such metals they vanish.", "DFT can miss strong correlation in the 5f bands of plutonium, so the real states at the Fermi level may be quite different.", "r²SCAN can give a metal moments that are too large, or that the real one lacks, and can choose the wrong order."], "caution": "The crystal's structure or ground state is in some doubt; see the notes after the results.", "structure": {"cell": {"a": 4.839}, "sites": [["Pu", "3c", 0, 0.5, 0.5], ["Sn", "1a", 0, 0, 0], ["H", "1b", 0.5, 0.5, 0.5]], "relaxed_in": "r²SCAN", "starting_structure": "a calculated one from the Alexandria database"}, "values": {"unscreened_plasma_energy_of_free_electrons_eV": 1.88, "lowest_plasmon_eV": 12.35, "interband_onset_eV": null, "reflectance_percent": {"450 nm": 41, "550 nm": 53, "633 nm": 54, "650 nm": 54}, "permittivity_at_633_nm": {"ε1": 4.1, "ε2": 24}, "interband_ε2": {"0.5 eV": 21, "0.75 eV": 16, "1 eV": 25, "1.25 eV": 27, "1.5 eV": 23, "2 eV": 23, "3 eV": 13, "5 eV": 8.1}, "colour_CIELAB": {"L*": 77, "a*": -1, "b*": 11, "C*": 11}, "sunlight_absorbed_by_an_opaque_piece_percent": 49, "daylight_through_a_10_nm_film_percent": 25, "absorption_of_a_small_sphere_in_water_um2_per_um3": {"400 to 700 nm": 15, "700 to 1350 nm": 4.0}, "mean_interband_ε2_from_800_to_2500_nm": 22}, "ground_state": {"method": "r²SCAN", "program": "dft", "energy_above_hull_meV_per_atom": 0, "magnetic_order": "ferromagnetic"}, "notes_on_the_results": {"notes": ["The mean ε₁ first rises through zero at 0.29 eV, but with an ε₂ of 30 that is too damped to count as a plasmon. The lowest zero that is sharp, or has little loss, is the plasmon at 12.35 eV.", "Up to 8 eV, the mean ε₂ of the transitions between bands has a local peak of 27 at 1.3 eV. It is already over 1 at 0.3 eV, the lowest energy that is looked at, so no onset is given. A clear window, in which it stays under 1 just above the plasmon, is looked for only where the plasmon lies under 5 eV.", "The absorption of a small sphere of it in water has no strong, clear peak between 0.5 and 5 eV, but rises to 61 μm² per μm³ by 5 eV. The sphere's plasmon needs ε₁ near −3.5 and a small ε₂.", "The remaining notes are on the crystal's structure and ground state.", "Spin–orbit coupling takes the ground state's density of states at the Fermi level from 2.41 to 1.05 per eV per atom. So large a change may come from a sharp peak, and is then unreliable."]}, "run_times": {"this_property": ["r²SCAN single point with independent-particle optics (5 atoms, 864 k-points, 69 empty bands, k·p interpolation between the k-points, spin-polarised): 11 min on 4 vCPUs (Intel Xeon)."]}}